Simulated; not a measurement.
{"material": "amorphous C₅₁Si₄₀N₉ at 2.881 g/cm³", "nominal_atomic_percent": {"C": 51.0, "N": 9.0, "Si": 40.0}, "how_its_cells_were_made": "Learned potentials (NEPs) cooled 6 melts of about 100 atoms (starting temperature 4100 to 4700 K) at 9.7 to 37 K/ps, at the stated density. Of several coolings of each, the amorphous one of lowest energy was annealed by the learned potential PET-MAD. The amorphous ones were 6 from NEP89. VASP, in r²SCAN+rVV10 without spin, then relaxed each glass's atoms at 0 K. Springs hindered gas molecules from forming while it was hot. The density is an input. So fast a quench leaves far more dangling bonds than a real film has, and the composition may really crystallise or unmix.", "cell": "Number 4 of 6. One cell's values scatter about the glass's.", "atoms_in_the_cell": {"C": 52, "N": 10, "Si": 41}, "structure": {"method": "A learned potential's quench, last relaxed in r²SCAN+rVV10 by our DFT code.", "cubic_cell_side_angstrom": 10.337, "positions_angstrom": {"C": [[0.5, 10.04, 8.63], [6.08, 0.37, 8.3], [1.08, 5.99, 4.23], [6.87, 2.65, 0.52], [0.18, 5.47, 7.53], [8.06, 7.95, 1.27], [4.16, 9.45, 5.8], [7.83, 8.83, 0.06], [1.93, 2.9, 1.96], [10.27, 4.94, 3.97], [4.9, 6.46, 5.12], [4.85, 6.59, 8.44], [2.71, 0.74, 3.73], [1.83, 6.15, 1.07], [5.12, 0.41, 9.52], [3.58, 8.59, 8.54], [5.09, 7.9, 0.87], [0.29, 5.78, 8.98], [0.71, 3.45, 1.23], [7.24, 2.63, 1.83], [3.56, 5.08, 3.1], [8.24, 4.3, 7.12], [1.88, 3.65, 9.06], [4.52, 2.3, 1.88], [2.48, 7.77, 7.9], [1.28, 1.46, 7.16], [8.37, 0.34, 6.6], [8.87, 7.55, 4.28], [3.05, 8.13, 3.19], [0.97, 9.2, 5.43], [7.31, 9.55, 6.01], [4.24, 2.16, 6.18], [8.88, 9.22, 9.64], [4.98, 8.12, 8.38], [5.41, 2.63, 6.7], [8.58, 6.58, 0.86], [6.25, 6.37, 5.82], [7.98, 5.72, 7.85], [2.66, 10.15, 0.79], [9.99, 6.6, 6.78], [10.26, 1.86, 4.49], [5.83, 3.75, 7.69], [2.83, 4.09, 8.02], [9.43, 1.94, 9.29], [9.9, 4.1, 7.07], [1.71, 0.28, 8.1], [8.89, 5.69, 1.82], [0.12, 9.11, 9.74], [8.66, 2.72, 2.11], [2.43, 7.21, 0.31], [8.65, 6.77, 7.03], [7.35, 3.31, 7.91]], "N": [[0.49, 8.87, 2.55], [1.9, 3.47, 5.2], [8.32, 10.2, 3.29], [5.81, 1.03, 4.13], [4.22, 4.76, 0.25], [10.29, 0.78, 1.61], [6.54, 6.1, 2.83], [5.99, 3.87, 4.22], [5.97, 8.68, 3.56], [3.71, 5.81, 5.82]], "Si": [[0.03, 3.65, 5.25], [10.32, 0.58, 5.87], [9.78, 4.21, 2.31], [3.4, 8.5, 1.36], [2.41, 9.17, 6.68], [4.51, 8.18, 4.41], [2.99, 1.29, 1.93], [9.01, 0.24, 8.4], [8.4, 5.87, 3.62], [1.19, 7.47, 9.24], [2.23, 6.46, 2.82], [9.07, 8.67, 2.82], [5.2, 2.02, 0.14], [3.56, 3.9, 1.71], [5.66, 9.41, 7.05], [0.81, 9.75, 1.08], [0.18, 7.4, 5.18], [6.13, 5.66, 7.53], [7.25, 4.69, 5.23], [9.88, 2.15, 0.72], [4.4, 3.7, 9.14], [6.86, 10.01, 4.22], [1.76, 9.37, 3.74], [6.97, 1.61, 7.21], [9.3, 1.24, 3.01], [2.64, 2.76, 6.67], [5.94, 9.04, 9.86], [7.67, 7.7, 5.74], [1.23, 4.72, 0.03], [8.06, 3.24, 9.59], [4.29, 6.47, 10.23], [4.23, 0.77, 4.92], [3.26, 10.27, 9.3], [6.36, 7.64, 2.18], [2.63, 5.03, 4.72], [8.8, 5.56, 9.59], [0.39, 2.77, 8.25], [1.64, 2.26, 3.8], [5.9, 2.46, 3.14], [3.26, 6.03, 7.48], [5.27, 5.37, 3.65]]}}, "density": {"method": "It's an input.", "g_per_cm3": 2.88}, "pressure": {"method": "The static pressure at that density, in r²SCAN+rVV10 by our DFT code.", "known_error": "It was within 1.5 GPa of VASP's in 19 films. It depends on the quench, and isn't a prediction of a deposited film's stress.", "gpa": -2.2}, "thermal_conductivity": {"method": "Calculated by the harmonic theory of Allen and Feldman, in r²SCAN+rVV10 without spin, by our plane-wave PAW DFT code. That relaxed the cell's atoms again at its volume, to 0.003 eV/Å, and found its force constants by perturbation theory, at 500 eV and the k-point (¼, ¼, ¼). They were interpolated to 4×4×4 wavevectors. The long-ranged forces of the Born charges are left out in this cell, where the filled and empty levels at that k-point, which may be a defect's, lie within 0.5 eV, and the levels there are smeared by 0.05 eV. A mode's diffusivity sums its couplings to the others by the heat flux, and we gave that sum's delta function a Gaussian's standard deviation of 1.8 meV, which is four spacings of the lower half of the modes. The modes have Bose–Einstein statistics, and the structure is frozen at every temperature. Anharmonicity, the long free paths of sound waves, any electrons' heat and a film's interfaces are left out.", "known_error": "It failed its check, and can read far too low. For 17 films of silicon nitride, silicon and carbon at room temperature, it gave a median 0.7 of the measured value, and 0.4 to 1.0 for eight in ten. It told them apart no better than one constant does. Hydrogenated silicon came out at a third of the measured value, and a bulk diamond-like carbon at under a tenth. Three carbon films read 0.8 to 1.5 at room temperature, and 0.4 to 0.9 at 100 K.", "cautions": ["Some of these results are doubtful; see the notes after them."], "at_300_k_w_per_m_k": 1.39, "along_x_y_and_z_at_300_k_w_per_m_k": [1.34, 1.42, 1.42], "by_temperature_w_per_m_k": {"100 K": 0.546, "150 K": 0.877, "200 K": 1.12, "250 K": 1.28, "300 K": 1.39, "400 K": 1.53, "500 K": 1.61, "600 K": 1.66}, "notes_on_the_results": {"cautions": ["In this cell, halving or doubling the Gaussian changes the value at 300 K by 15%.", "In this cell, halving or doubling the Gaussian changes the value at 100 K by 32%."]}}, "run_times": ["r²SCAN+rVV10 relaxation, perturbation theory and Allen–Feldman sums in our DFT code (103 atoms): 570 s on 16 vCPUs (AMD EPYC)."]}